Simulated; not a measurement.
{"material": "amorphous Y₀.₆Be₀.₄O₁.₁₁N₀.₁₂ on 4H-SiC", "family": "amorphous insulators on GaN and silicon carbide", "design": {"channel": "4H-SiC", "host": "Y", "guest": "Be", "share": 0.4, "nitrogen": 0.1}, "what": "one periodic stack of amorphous Y₀.₆Be₀.₄O₁.₁₁N₀.₁₂ and 4H-SiC(0001), with two interfaces", "formula": "Be19Y29C120H24N7O64Si120", "method": "Quenched from the melt with the learned potential PET-MAD, and partly relaxed in r²SCAN with the channel's inner planes held. The barriers use this stack's line-up, HSE06 edges for the channel, and dielectric-dependent PBE0 edges for the vibrating glass. The channel is two mirrored halves, whose backs are capped with hydrogen and face each other across a gap.", "check_against_measurements": {"summary": "Barriers for holes were compared with 18 photoemission values from three groups, mostly of simple oxides on GaN. A change of insulator within one group's values was 0.63 eV off, against 1.03 eV for predicting no change, but among the metal oxides alone it was hardly better than predicting no change. Barriers for electrons failed the same check (1.6 eV off, no better than no change), and oxynitrides, the interface's own dipole and the other properties are unchecked.", "properties": {"barrier for holes": {"bar": "missed, with an error in a change of 0.63 eV, where 0.5 was allowed and predicting no change gives 1.03", "least_change_taken_as_resolved": "0.65 eV"}}, "failed": {"barrier for electrons": "an error in a change of 1.63 eV, against a bar of 0.50 and 1.60 for predicting no change"}}, "known_limit": "Against 12 measured cases on GaN and SiC, ten of this method's conduction edges were within about 0.8 eV, as often high as low. MgO's was about 3 eV too low, and that of an oxide of Al and Ti 1.5 eV too high. So a change in the barrier for electrons between insulators was no better than predicting none.", "caveats": ["By our own rule, a cell is partly crystallised if its cations' strongest Bragg peak is over half a perfect crystal's. Glassy ones have 0.15 to 0.4 of it, and some lie between.", "The hybrid's gaps of these glasses can miss those of real films by about 2 eV either way. Silica's is 9.9 eV against a measured 8.9 (Afanas'ev and Stesmans, 2000), and MgO's barriers on GaN are 2.3 eV for holes and 0.1 for electrons, against a measured 1.2 and 2.8 (Supardan and colleagues, 2019)."], "quench_ps": 14.1, "partly_crystallised": false, "strongest_bragg_peak_of_the_cations": 0.192, "barriers_ev": {"electrons": 0.52, "holes": 1.465}, "r2scan_gap_at_one_k_point_ev": 2.648, "largest_force_left_ev_angstrom": 0.086, "structure_from_learned_potential": {"lattice_angstrom": [[9.228, 5.328, 0.0], [-9.228, 5.328, 0.0], [0.0, 0.0, 45.039]], "sites_fractional": [["Si", 0.0, 0.5012, 0.6084], ["Si", 0.1661, 0.8362, 0.6085], ["Si", 0.9989, 0.0024, 0.6058], ["Si", 0.169, 0.3342, 0.6091], ["Si", 0.3353, 0.6699, 0.6075], ["Si", 0.33, 0.17, 0.6098], ["Si", 0.5024, 0.5033, 0.6096], ["Si", 0.663, 0.8387, 0.6102], ["Si", 0.4986, 0.0026, 0.6064], ["Si", 0.6706, 0.3362, 0.6087], ["Si", 0.8348, 0.671, 0.6099], ["Si", 0.8348, 0.1704, 0.6085], ["C", 0.1665, 0.6681, 0.595], ["C", 0.3317, 0.0039, 0.5946], ["C", 0.1666, 0.1692, 0.5934], ["C", 0.3348, 0.5018, 0.5952], ["C", 0.4997, 0.8358, 0.5935], ["C", 0.5018, 0.3356, 0.5959], ["C", 0.6673, 0.6717, 0.5964], ["C", 0.8299, 0.0016, 0.5949], ["C", 0.6678, 0.1693, 0.5944], ["C", 0.8346, 0.504, 0.5948], ["C", 0.9993, 0.8344, 0.5943], ["C", 0.0023, 0.3356, 0.5949], ["Si", 0.1664, 0.6668, 0.5527], ["Si", 0.3326, 0.0009, 0.5526], ["Si", 0.1671, 0.1674, 0.5522], ["Si", 0.3335, 0.4999, 0.5528], ["Si", 0.5002, 0.8335, 0.5521], ["Si", 0.5003, 0.3336, 0.5532], ["Si", 0.6666, 0.6676, 0.5534], ["Si", 0.832, 0.0001, 0.5526], ["Si", 0.6671, 0.1674, 0.5524], ["Si", 0.8334, 0.5009, 0.5528], ["Si", 0.9998, 0.833, 0.5525], ["Si", 0.0006, 0.3336, 0.5527], ["C", 0.1667, 0.5, 0.5387], ["C", 0.3333, 0.8333, 0.5387], ["C", 0.1667, 1.0, 0.5387], ["C", 0.3333, 0.3333, 0.5387], ["C", 0.5, 0.6667, 0.5387], ["C", 0.5, 0.1667, 0.5387], ["C", 0.6667, 0.5, 0.5387], ["C", 0.8333, 0.8333, 0.5387], ["C", 0.6667, 1.0, 0.5387], ["C", 0.8333, 0.3333, 0.5387], ["C", 0.0, 0.6667, 0.5387], ["C", 0.0, 0.1667, 0.5387], ["Si", 0.1667, 0.5, 0.4966], ["Si", 0.3333, 0.8333, 0.4966], ["Si", 0.1667, 1.0, 0.4966], ["Si", 0.3333, 0.3333, 0.4966], ["Si", 0.5, 0.6667, 0.4966], ["Si", 0.5, 0.1667, 0.4966], ["Si", 0.6667, 0.5, 0.4966], ["Si", 0.8333, 0.8333, 0.4966], ["Si", 0.6667, 1.0, 0.4966], ["Si", 0.8333, 0.3333, 0.4966], ["Si", 0.0, 0.6667, 0.4966], ["Si", 0.0, 0.1667, 0.4966], ["C", 0.1667, 0.6667, 0.4826], ["C", 0.3333, 0.0, 0.4826], ["C", 0.1667, 0.1667, 0.4826], ["C", 0.3333, 0.5, 0.4826], ["C", 0.5, 0.8333, 0.4826], ["C", 0.5, 0.3333, 0.4826], ["C", 0.6667, 0.6667, 0.4826], ["C", 0.8333, 0.0, 0.4826], ["C", 0.6667, 0.1667, 0.4826], ["C", 0.8333, 0.5, 0.4826], ["C", 0.0, 0.8333, 0.4826], ["C", 0.0, 0.3333, 0.4826], ["Si", 0.1667, 0.6667, 0.4407], ["Si", 0.3333, 0.0, 0.4407], ["Si", 0.1667, 0.1667, 0.4407], ["Si", 0.3333, 0.5, 0.4407], ["Si", 0.5, 0.8333, 0.4407], ["Si", 0.5, 0.3333, 0.4407], ["Si", 0.6667, 0.6667, 0.4407], ["Si", 0.8333, 0.0, 0.4407], ["Si", 0.6667, 0.1667, 0.4407], ["Si", 0.8333, 0.5, 0.4407], ["Si", 0.0, 0.8333, 0.4407], ["Si", 0.0, 0.3333, 0.4407], ["C", 1.0, 0.5, 0.4269], ["C", 0.1667, 0.8333, 0.4269], ["C", 0.0, 0.0, 0.4269], ["C", 0.1667, 0.3333, 0.4269], ["C", 0.3333, 0.6667, 0.4269], ["C", 0.3333, 0.1667, 0.4269], ["C", 0.5, 0.5, 0.4269], ["C", 0.6667, 0.8333, 0.4269], ["C", 0.5, 1.0, 0.4269], ["C", 0.6667, 0.3333, 0.4269], ["C", 0.8333, 0.6667, 0.4269], ["C", 0.8333, 0.1667, 0.4269], ["Si", 1.0, 0.5, 0.3848], ["Si", 0.1667, 0.8333, 0.3848], ["Si", 0.0, 0.0, 0.3848], ["Si", 0.1667, 0.3333, 0.3848], ["Si", 0.3333, 0.6667, 0.3848], ["Si", 0.3333, 0.1667, 0.3848], ["Si", 0.5, 0.5, 0.3848], ["Si", 0.6667, 0.8333, 0.3848], ["Si", 0.5, 1.0, 0.3848], ["Si", 0.6667, 0.3333, 0.3848], ["Si", 0.8333, 0.6667, 0.3848], ["Si", 0.8333, 0.1667, 0.3848], ["C", 0.1667, 0.6667, 0.3708], ["C", 0.3333, 0.0, 0.3708], ["C", 0.1667, 0.1667, 0.3708], ["C", 0.3333, 0.5, 0.3708], ["C", 0.5, 0.8333, 0.3708], ["C", 0.5, 0.3333, 0.3708], ["C", 0.6667, 0.6667, 0.3708], ["C", 0.8333, 0.0, 0.3708], ["C", 0.6667, 0.1667, 0.3708], ["C", 0.8333, 0.5, 0.3708], ["C", 0.0, 0.8333, 0.3708], ["C", 0.0, 0.3333, 0.3708], ["H", 0.1667, 0.6667, 0.3471], ["H", 0.3333, 0.0, 0.3471], ["H", 0.1667, 0.1667, 0.3471], ["H", 0.3333, 0.5, 0.3471], ["H", 0.5, 0.8333, 0.3471], ["H", 0.5, 0.3333, 0.3471], ["H", 0.6667, 0.6667, 0.3471], ["H", 0.8333, 0.0, 0.3471], ["H", 0.6667, 0.1667, 0.3471], ["H", 0.8333, 0.5, 0.3471], ["H", 0.0, 0.8333, 0.3471], ["H", 0.0, 0.3333, 0.3471], ["Si", 0.0031, 0.5032, 0.0006], ["Si", 0.1696, 0.8395, 0.9981], ["Si", 0.9999, 0.9994, 0.9965], ["Si", 0.1654, 0.3346, 0.0001], ["Si", 0.3354, 0.6692, 0.9982], ["Si", 0.3336, 0.1722, 0.0007], ["Si", 0.4983, 0.5028, 0.0015], ["Si", 0.6711, 0.8372, 0.9997], ["Si", 0.5054, 0.0097, 0.9981], ["Si", 0.6663, 0.3412, 0.0003], ["Si", 0.8351, 0.6684, 0.0003], ["Si", 0.8361, 0.1716, 0.0018], ["C", 0.1701, 0.6721, 0.0126], ["C", 0.3365, 0.0046, 0.0126], ["C", 0.164, 0.166, 0.0136], ["C", 0.3324, 0.5036, 0.0143], ["C", 0.5026, 0.8385, 0.012], ["C", 0.5001, 0.3371, 0.015], ["C", 0.668, 0.6694, 0.0138], ["C", 0.8357, 0.0028, 0.0134], ["C", 0.6683, 0.1729, 0.0136], ["C", 0.8358, 0.5035, 0.0139], ["C", 0.002, 0.8357, 0.0132], ["C", 0.0016, 0.3372, 0.0151], ["Si", 0.1674, 0.6678, 0.0553], ["Si", 0.3337, 0.0005, 0.0553], ["Si", 0.1655, 0.1659, 0.0555], ["Si", 0.3328, 0.5007, 0.0559], ["Si", 0.5004, 0.8343, 0.0551], ["Si", 0.4998, 0.3338, 0.0564], ["Si", 0.667, 0.6674, 0.056], ["Si", 0.8344, 0.0003, 0.0556], ["Si", 0.6665, 0.1675, 0.0558], ["Si", 0.8339, 0.5006, 0.056], ["Si", 0.0008, 0.8342, 0.0553], ["Si", 0.0006, 0.334, 0.0564], ["C", 0.1667, 0.5, 0.0698], ["C", 0.3333, 0.8333, 0.0698], ["C", 0.1667, 1.0, 0.0698], ["C", 0.3333, 0.3333, 0.0698], ["C", 0.5, 0.6667, 0.0698], ["C", 0.5, 0.1667, 0.0698], ["C", 0.6667, 0.5, 0.0698], ["C", 0.8333, 0.8333, 0.0698], ["C", 0.6667, 1.0, 0.0698], ["C", 0.8333, 0.3333, 0.0698], ["C", 0.0, 0.6667, 0.0698], ["C", 0.0, 0.1667, 0.0698], ["Si", 0.1667, 0.5, 0.1118], ["Si", 0.3333, 0.8333, 0.1118], ["Si", 0.1667, 1.0, 0.1118], ["Si", 0.3333, 0.3333, 0.1118], ["Si", 0.5, 0.6667, 0.1118], ["Si", 0.5, 0.1667, 0.1118], ["Si", 0.6667, 0.5, 0.1118], ["Si", 0.8333, 0.8333, 0.1118], ["Si", 0.6667, 1.0, 0.1118], ["Si", 0.8333, 0.3333, 0.1118], ["Si", 0.0, 0.6667, 0.1118], ["Si", 0.0, 0.1667, 0.1118], ["C", 0.1667, 0.6667, 0.1258], ["C", 0.3333, 0.0, 0.1258], ["C", 0.1667, 0.1667, 0.1258], ["C", 0.3333, 0.5, 0.1258], ["C", 0.5, 0.8333, 0.1258], ["C", 0.5, 0.3333, 0.1258], ["C", 0.6667, 0.6667, 0.1258], ["C", 0.8333, 0.0, 0.1258], ["C", 0.6667, 0.1667, 0.1258], ["C", 0.8333, 0.5, 0.1258], ["C", 0.0, 0.8333, 0.1258], ["C", 0.0, 0.3333, 0.1258], ["Si", 0.1667, 0.6667, 0.1677], ["Si", 0.3333, 0.0, 0.1677], ["Si", 0.1667, 0.1667, 0.1677], ["Si", 0.3333, 0.5, 0.1677], ["Si", 0.5, 0.8333, 0.1677], ["Si", 0.5, 0.3333, 0.1677], ["Si", 0.6667, 0.6667, 0.1677], ["Si", 0.8333, 0.0, 0.1677], ["Si", 0.6667, 0.1667, 0.1677], ["Si", 0.8333, 0.5, 0.1677], ["Si", 0.0, 0.8333, 0.1677], ["Si", 0.0, 0.3333, 0.1677], ["C", 1.0, 0.5, 0.1816], ["C", 0.1667, 0.8333, 0.1816], ["C", 0.0, 0.0, 0.1816], ["C", 0.1667, 0.3333, 0.1816], ["C", 0.3333, 0.6667, 0.1816], ["C", 0.3333, 0.1667, 0.1816], ["C", 0.5, 0.5, 0.1816], ["C", 0.6667, 0.8333, 0.1816], ["C", 0.5, 1.0, 0.1816], ["C", 0.6667, 0.3333, 0.1816], ["C", 0.8333, 0.6667, 0.1816], ["C", 0.8333, 0.1667, 0.1816], ["Si", 1.0, 0.5, 0.2236], ["Si", 0.1667, 0.8333, 0.2236], ["Si", 0.0, 0.0, 0.2236], ["Si", 0.1667, 0.3333, 0.2236], ["Si", 0.3333, 0.6667, 0.2236], ["Si", 0.3333, 0.1667, 0.2236], ["Si", 0.5, 0.5, 0.2236], ["Si", 0.6667, 0.8333, 0.2236], ["Si", 0.5, 1.0, 0.2236], ["Si", 0.6667, 0.3333, 0.2236], ["Si", 0.8333, 0.6667, 0.2236], ["Si", 0.8333, 0.1667, 0.2236], ["C", 0.1667, 0.6667, 0.2376], ["C", 0.3333, 0.0, 0.2376], ["C", 0.1667, 0.1667, 0.2376], ["C", 0.3333, 0.5, 0.2376], ["C", 0.5, 0.8333, 0.2376], ["C", 0.5, 0.3333, 0.2376], ["C", 0.6667, 0.6667, 0.2376], ["C", 0.8333, 0.0, 0.2376], ["C", 0.6667, 0.1667, 0.2376], ["C", 0.8333, 0.5, 0.2376], ["C", 0.0, 0.8333, 0.2376], ["C", 0.0, 0.3333, 0.2376], ["H", 0.1667, 0.6667, 0.2614], ["H", 0.3333, 0.0, 0.2614], ["H", 0.1667, 0.1667, 0.2614], ["H", 0.3333, 0.5, 0.2614], ["H", 0.5, 0.8333, 0.2614], ["H", 0.5, 0.3333, 0.2614], ["H", 0.6667, 0.6667, 0.2614], ["H", 0.8333, 0.0, 0.2614], ["H", 0.6667, 0.1667, 0.2614], ["H", 0.8333, 0.5, 0.2614], ["H", 0.0, 0.8333, 0.2614], ["H", 0.0, 0.3333, 0.2614], ["O", 0.1808, 0.3213, 0.6456], ["Y", 0.2264, 0.163, 0.7927], ["O", 0.728, 0.9064, 0.7702], ["Be", 0.1386, 0.1567, 0.6566], ["O", 0.8098, 0.8421, 0.7004], ["N", 0.6054, 0.5555, 0.875], ["Y", 0.4497, 0.6192, 0.6896], ["Be", 0.8263, 0.8111, 0.9499], ["O", 0.5286, 0.6259, 0.7369], ["Y", 0.7431, 0.5027, 0.6817], ["Y", 0.8273, 0.0454, 0.6843], ["N", 0.9829, 0.9747, 0.9583], ["Be", 0.4946, 0.1699, 0.8785], ["Be", 0.5002, 0.4626, 0.803], ["N", 0.1614, 0.3351, 0.9622], ["O", 0.0312, 0.9537, 0.8097], ["O", 0.1158, 0.8522, 0.8967], ["Be", 0.0039, 0.3424, 0.9546], ["Y", 0.0927, 0.3898, 0.8375], ["Y", 0.6919, 0.0474, 0.8558], ["N", 0.3149, 0.1783, 0.648], ["O", 0.889, 0.1339, 0.8298], ["Y", 0.7446, 0.4385, 0.8612], ["Be", 0.334, 0.8125, 0.8351], ["O", 0.3609, 0.3631, 0.9203], ["Be", 0.5179, 0.9296, 0.716], ["O", 0.3448, 0.6747, 0.9613], ["N", 0.5031, 0.3308, 0.7905], ["O", 0.6424, 0.8521, 0.6469], ["Y", 0.6273, 0.5009, 0.9275], ["O", 0.3788, 0.3844, 0.6948], ["Y", 0.1616, 0.6625, 0.6764], ["O", 0.8395, 0.4845, 0.9083], ["Be", 0.924, 0.6061, 0.7344], ["O", 0.5836, 0.1876, 0.8499], ["O", 0.1927, 0.238, 0.8361], ["O", 0.0602, 0.374, 0.7898], ["O", 0.9624, 0.6528, 0.6994], ["O", 0.8513, 0.1921, 0.9652], ["O", 0.8297, 0.3454, 0.6933], ["O", 0.2479, 0.6508, 0.8434], ["O", 0.9905, 0.4871, 0.6454], ["O", 0.8291, 0.6683, 0.9634], ["O", 0.2487, 0.8952, 0.84], ["Y", 0.5227, 0.8558, 0.9344], ["Y", 0.1941, 0.0391, 0.9286], ["Be", 0.9107, 0.3543, 0.7246], ["O", 0.271, 0.4738, 0.8743], ["Y", 0.0179, 0.6774, 0.9297], ["O", 0.979, 0.7494, 0.7572], ["Y", 0.2268, 0.8433, 0.7466], ["O", 0.0061, 0.4922, 0.9639], ["Be", 0.228, 0.9336, 0.8722], ["O", 0.0711, 0.1139, 0.6894], ["O", 0.5762, 0.2872, 0.9011], ["O", 0.5235, 0.0265, 0.9613], ["O", 0.2824, 0.9995, 0.7807], ["O", 0.077, 0.1106, 0.8958], ["O", 0.5572, 0.266, 0.7058], ["O", 0.1626, 0.8335, 0.6448], ["Be", 0.4897, 0.8505, 0.6557], ["Y", 0.0618, 0.7676, 0.807], ["O", 0.4804, 0.4886, 0.9653], ["O", 0.8409, 0.1882, 0.6452], ["Y", 0.4936, 0.6767, 0.8529], ["O", 0.862, 0.5633, 0.8193], ["O", 0.1207, 0.5823, 0.9006], ["O", 0.225, 0.5344, 0.7019], ["O", 0.6968, 0.3387, 0.6452], ["Be", 0.33, 0.3357, 0.9543], ["O", 0.9998, 0.0122, 0.642], ["Y", 0.3512, 0.3234, 0.8745], ["O", 0.6626, 0.3564, 0.9641], ["Y", 0.4049, 0.0739, 0.6769], ["O", 0.44, 0.825, 0.6899], ["O", 0.7017, 0.2046, 0.785], ["O", 0.332, 0.1912, 0.9644], ["Y", 0.0128, 0.8692, 0.6782], ["N", 0.504, 0.8894, 0.8241], ["O", 0.7405, 0.8597, 0.8643], ["Be", 0.7233, 0.7292, 0.8849], ["O", 0.4974, 0.4958, 0.6466], ["O", 0.9686, 0.3204, 0.9194], ["O", 0.1973, 0.6753, 0.7798], ["O", 0.6895, 0.0467, 0.9068], ["O", 0.2512, 0.27, 0.7519], ["Y", 0.7758, 0.7637, 0.7447], ["O", 0.3493, 0.6877, 0.644], ["Be", 0.0814, 0.511, 0.7722], ["Y", 0.4825, 0.3862, 0.7385], ["Y", 0.8613, 0.1471, 0.7785], ["O", 0.4051, 0.7347, 0.8952], ["O", 0.4554, 0.9008, 0.747], ["Y", 0.7662, 0.4305, 0.7801], ["O", 0.6855, 0.836, 0.9626], ["Y", 0.4895, 0.089, 0.8048], ["O", 0.7314, 0.5311, 0.7357], ["O", 0.9231, 0.2134, 0.7283], ["Y", 0.987, 0.0204, 0.8507], ["O", 0.4827, 0.5877, 0.8078], ["N", 0.9525, 0.4785, 0.7482], ["Y", 0.1549, 0.3101, 0.715], ["O", 0.2213, 0.9107, 0.7011], ["O", 0.8388, 0.6756, 0.6464], ["O", 0.7812, 0.7589, 0.9165], ["O", 0.1715, 0.8474, 0.9615], ["O", 0.9103, 0.3691, 0.8642], ["O", 0.4928, 0.991, 0.6428], ["Be", 0.9672, 0.4343, 0.8961], ["Y", 0.2495, 0.4992, 0.9252], ["Be", 0.848, 0.3341, 0.6573], ["O", 0.6419, 0.0702, 0.7032], ["Be", 0.367, 0.3473, 0.6602], ["O", 0.3309, 0.0943, 0.8817], ["Y", 0.4912, 0.7667, 0.7788], ["Be", 0.675, 0.2244, 0.7043], ["Y", 0.7174, 0.2465, 0.9314], ["Y", 0.9107, 0.0845, 0.9259], ["Be", 0.2501, 0.6362, 0.878]]}, "structure_after_r2scan": {"lattice_angstrom": [[9.228, 5.328, 0.0], [-9.228, 5.328, 0.0], [0.0, 0.0, 45.039]], "sites_fractional": [["Si", 0.9984, 0.4976, 0.6085], ["Si", 0.1654, 0.8331, 0.6085], ["Si", 0.9975, 0.9991, 0.6061], ["Si", 0.1679, 0.3308, 0.6092], ["Si", 0.3346, 0.6669, 0.6075], ["Si", 0.329, 0.1664, 0.6098], ["Si", 0.5012, 0.5004, 0.6097], ["Si", 0.6624, 0.8355, 0.6101], ["Si", 0.4981, 0.9992, 0.6067], ["Si", 0.6697, 0.3331, 0.6087], ["Si", 0.8336, 0.6676, 0.61], ["Si", 0.8341, 0.1673, 0.6084], ["C", 0.1656, 0.6652, 0.5952], ["C", 0.3315, 0.0008, 0.5948], ["C", 0.1652, 0.166, 0.5935], ["C", 0.3338, 0.499, 0.5953], ["C", 0.499, 0.8331, 0.5935], ["C", 0.501, 0.3331, 0.5959], ["C", 0.6665, 0.6688, 0.5965], ["C", 0.8295, 0.999, 0.5949], ["C", 0.6669, 0.1662, 0.5945], ["C", 0.8336, 0.5013, 0.5948], ["C", 0.9985, 0.8318, 0.5944], ["C", 0.0016, 0.3329, 0.5949], ["Si", 0.1662, 0.6662, 0.5528], ["Si", 0.3326, 0.0004, 0.5527], ["Si", 0.1668, 0.1668, 0.5523], ["Si", 0.3333, 0.4994, 0.5529], ["Si", 0.5001, 0.8331, 0.5522], ["Si", 0.5002, 0.3331, 0.5533], ["Si", 0.6665, 0.6671, 0.5534], ["Si", 0.8318, 0.9996, 0.5526], ["Si", 0.6668, 0.1667, 0.5525], ["Si", 0.8333, 0.5005, 0.5528], ["Si", 0.9996, 0.8325, 0.5526], ["Si", 0.0006, 0.3331, 0.5528], ["C", 0.1667, 0.5, 0.5387], ["C", 0.3333, 0.8333, 0.5387], ["C", 0.1667, 1.0, 0.5387], ["C", 0.3333, 0.3333, 0.5387], ["C", 0.5, 0.6667, 0.5387], ["C", 0.5, 0.1667, 0.5387], ["C", 0.6667, 0.5, 0.5387], ["C", 0.8333, 0.8333, 0.5387], ["C", 0.6667, 1.0, 0.5387], ["C", 0.8333, 0.3333, 0.5387], ["C", 0.0, 0.6667, 0.5387], ["C", 0.0, 0.1667, 0.5387], ["Si", 0.1667, 0.5, 0.4966], ["Si", 0.3333, 0.8333, 0.4966], ["Si", 0.1667, 1.0, 0.4966], ["Si", 0.3333, 0.3333, 0.4966], ["Si", 0.5, 0.6667, 0.4966], ["Si", 0.5, 0.1667, 0.4966], ["Si", 0.6667, 0.5, 0.4966], ["Si", 0.8333, 0.8333, 0.4966], ["Si", 0.6667, 1.0, 0.4966], ["Si", 0.8333, 0.3333, 0.4966], ["Si", 0.0, 0.6667, 0.4966], ["Si", 0.0, 0.1667, 0.4966], ["C", 0.1667, 0.6667, 0.4826], ["C", 0.3333, 0.0, 0.4826], ["C", 0.1667, 0.1667, 0.4826], ["C", 0.3333, 0.5, 0.4826], ["C", 0.5, 0.8333, 0.4826], ["C", 0.5, 0.3333, 0.4826], ["C", 0.6667, 0.6667, 0.4826], ["C", 0.8333, 0.0, 0.4826], ["C", 0.6667, 0.1667, 0.4826], ["C", 0.8333, 0.5, 0.4826], ["C", 0.0, 0.8333, 0.4826], ["C", 0.0, 0.3333, 0.4826], ["Si", 0.1667, 0.6667, 0.4407], ["Si", 0.3333, 0.0, 0.4407], ["Si", 0.1667, 0.1667, 0.4407], ["Si", 0.3333, 0.5, 0.4407], ["Si", 0.5, 0.8333, 0.4407], ["Si", 0.5, 0.3333, 0.4407], ["Si", 0.6667, 0.6667, 0.4407], ["Si", 0.8333, 0.0, 0.4407], ["Si", 0.6667, 0.1667, 0.4407], ["Si", 0.8333, 0.5, 0.4407], ["Si", 0.0, 0.8333, 0.4407], ["Si", 0.0, 0.3333, 0.4407], ["C", 1.0, 0.5, 0.4269], ["C", 0.1667, 0.8333, 0.4269], ["C", 0.0, 0.0, 0.4269], ["C", 0.1667, 0.3333, 0.4269], ["C", 0.3333, 0.6667, 0.4269], ["C", 0.3333, 0.1667, 0.4269], ["C", 0.5, 0.5, 0.4269], ["C", 0.6667, 0.8333, 0.4269], ["C", 0.5, 1.0, 0.4269], ["C", 0.6667, 0.3333, 0.4269], ["C", 0.8333, 0.6667, 0.4269], ["C", 0.8333, 0.1667, 0.4269], ["Si", 1.0, 0.5, 0.3848], ["Si", 0.1667, 0.8333, 0.3848], ["Si", 0.0, 0.0, 0.3848], ["Si", 0.1667, 0.3333, 0.3848], ["Si", 0.3333, 0.6667, 0.3848], ["Si", 0.3333, 0.1667, 0.3848], ["Si", 0.5, 0.5, 0.3848], ["Si", 0.6667, 0.8333, 0.3848], ["Si", 0.5, 1.0, 0.3848], ["Si", 0.6667, 0.3333, 0.3848], ["Si", 0.8333, 0.6667, 0.3848], ["Si", 0.8333, 0.1667, 0.3848], ["C", 0.1667, 0.6667, 0.3708], ["C", 0.3333, 0.0, 0.3708], ["C", 0.1667, 0.1667, 0.3708], ["C", 0.3333, 0.5, 0.3708], ["C", 0.5, 0.8333, 0.3708], ["C", 0.5, 0.3333, 0.3708], ["C", 0.6667, 0.6667, 0.3708], ["C", 0.8333, 0.0, 0.3708], ["C", 0.6667, 0.1667, 0.3708], ["C", 0.8333, 0.5, 0.3708], ["C", 0.0, 0.8333, 0.3708], ["C", 0.0, 0.3333, 0.3708], ["H", 0.1667, 0.6667, 0.3471], ["H", 0.3333, 0.0, 0.3471], ["H", 0.1667, 0.1667, 0.3471], ["H", 0.3333, 0.5, 0.3471], ["H", 0.5, 0.8333, 0.3471], ["H", 0.5, 0.3333, 0.3471], ["H", 0.6667, 0.6667, 0.3471], ["H", 0.8333, 0.0, 0.3471], ["H", 0.6667, 0.1667, 0.3471], ["H", 0.8333, 0.5, 0.3471], ["H", 0.0, 0.8333, 0.3471], ["H", 0.0, 0.3333, 0.3471], ["Si", 0.0017, 0.4992, 0.0007], ["Si", 0.1681, 0.8351, 0.9983], ["Si", 0.9986, 0.995, 0.9968], ["Si", 0.1647, 0.3307, 0.0002], ["Si", 0.3345, 0.6659, 0.9984], ["Si", 0.3325, 0.1679, 0.001], ["Si", 0.4971, 0.4989, 0.0013], ["Si", 0.6701, 0.8335, 0.9998], ["Si", 0.5043, 0.0053, 0.9981], ["Si", 0.6652, 0.3371, 0.0002], ["Si", 0.834, 0.6644, 0.0004], ["Si", 0.8347, 0.1678, 0.002], ["C", 0.1689, 0.6685, 0.0126], ["C", 0.3355, 0.0008, 0.0125], ["C", 0.1635, 0.1628, 0.0138], ["C", 0.3319, 0.5006, 0.0142], ["C", 0.5018, 0.8351, 0.0121], ["C", 0.4993, 0.3336, 0.0149], ["C", 0.6669, 0.6659, 0.0138], ["C", 0.8347, 0.9998, 0.0135], ["C", 0.6673, 0.1694, 0.0136], ["C", 0.8347, 0.4999, 0.0139], ["C", 0.0009, 0.8321, 0.0133], ["C", 0.0006, 0.3337, 0.0151], ["Si", 0.1672, 0.6671, 0.0553], ["Si", 0.3336, 0.9999, 0.0552], ["Si", 0.1652, 0.1652, 0.0555], ["Si", 0.3327, 0.5001, 0.0558], ["Si", 0.5003, 0.8336, 0.0551], ["Si", 0.4997, 0.3332, 0.0562], ["Si", 0.6666, 0.6666, 0.0559], ["Si", 0.8341, 0.9998, 0.0556], ["Si", 0.6663, 0.167, 0.0557], ["Si", 0.8337, 0.5, 0.0559], ["Si", 0.0005, 0.8335, 0.0553], ["Si", 0.0005, 0.3335, 0.0564], ["C", 0.1667, 0.5, 0.0698], ["C", 0.3333, 0.8333, 0.0698], ["C", 0.1667, 1.0, 0.0698], ["C", 0.3333, 0.3333, 0.0698], ["C", 0.5, 0.6667, 0.0698], ["C", 0.5, 0.1667, 0.0698], ["C", 0.6667, 0.5, 0.0698], ["C", 0.8333, 0.8333, 0.0698], ["C", 0.6667, 1.0, 0.0698], ["C", 0.8333, 0.3333, 0.0698], ["C", 0.0, 0.6667, 0.0698], ["C", 0.0, 0.1667, 0.0698], ["Si", 0.1667, 0.5, 0.1118], ["Si", 0.3333, 0.8333, 0.1118], ["Si", 0.1667, 1.0, 0.1118], ["Si", 0.3333, 0.3333, 0.1118], ["Si", 0.5, 0.6667, 0.1118], ["Si", 0.5, 0.1667, 0.1118], ["Si", 0.6667, 0.5, 0.1118], ["Si", 0.8333, 0.8333, 0.1118], ["Si", 0.6667, 1.0, 0.1118], ["Si", 0.8333, 0.3333, 0.1118], ["Si", 0.0, 0.6667, 0.1118], ["Si", 0.0, 0.1667, 0.1118], ["C", 0.1667, 0.6667, 0.1258], ["C", 0.3333, 0.0, 0.1258], ["C", 0.1667, 0.1667, 0.1258], ["C", 0.3333, 0.5, 0.1258], ["C", 0.5, 0.8333, 0.1258], ["C", 0.5, 0.3333, 0.1258], ["C", 0.6667, 0.6667, 0.1258], ["C", 0.8333, 0.0, 0.1258], ["C", 0.6667, 0.1667, 0.1258], ["C", 0.8333, 0.5, 0.1258], ["C", 0.0, 0.8333, 0.1258], ["C", 0.0, 0.3333, 0.1258], ["Si", 0.1667, 0.6667, 0.1677], ["Si", 0.3333, 0.0, 0.1677], ["Si", 0.1667, 0.1667, 0.1677], ["Si", 0.3333, 0.5, 0.1677], ["Si", 0.5, 0.8333, 0.1677], ["Si", 0.5, 0.3333, 0.1677], ["Si", 0.6667, 0.6667, 0.1677], ["Si", 0.8333, 0.0, 0.1677], ["Si", 0.6667, 0.1667, 0.1677], ["Si", 0.8333, 0.5, 0.1677], ["Si", 0.0, 0.8333, 0.1677], ["Si", 0.0, 0.3333, 0.1677], ["C", 1.0, 0.5, 0.1816], ["C", 0.1667, 0.8333, 0.1816], ["C", 0.0, 0.0, 0.1816], ["C", 0.1667, 0.3333, 0.1816], ["C", 0.3333, 0.6667, 0.1816], ["C", 0.3333, 0.1667, 0.1816], ["C", 0.5, 0.5, 0.1816], ["C", 0.6667, 0.8333, 0.1816], ["C", 0.5, 1.0, 0.1816], ["C", 0.6667, 0.3333, 0.1816], ["C", 0.8333, 0.6667, 0.1816], ["C", 0.8333, 0.1667, 0.1816], ["Si", 1.0, 0.5, 0.2236], ["Si", 0.1667, 0.8333, 0.2236], ["Si", 0.0, 0.0, 0.2236], ["Si", 0.1667, 0.3333, 0.2236], ["Si", 0.3333, 0.6667, 0.2236], ["Si", 0.3333, 0.1667, 0.2236], ["Si", 0.5, 0.5, 0.2236], ["Si", 0.6667, 0.8333, 0.2236], ["Si", 0.5, 1.0, 0.2236], ["Si", 0.6667, 0.3333, 0.2236], ["Si", 0.8333, 0.6667, 0.2236], ["Si", 0.8333, 0.1667, 0.2236], ["C", 0.1667, 0.6667, 0.2376], ["C", 0.3333, 0.0, 0.2376], ["C", 0.1667, 0.1667, 0.2376], ["C", 0.3333, 0.5, 0.2376], ["C", 0.5, 0.8333, 0.2376], ["C", 0.5, 0.3333, 0.2376], ["C", 0.6667, 0.6667, 0.2376], ["C", 0.8333, 0.0, 0.2376], ["C", 0.6667, 0.1667, 0.2376], ["C", 0.8333, 0.5, 0.2376], ["C", 0.0, 0.8333, 0.2376], ["C", 0.0, 0.3333, 0.2376], ["H", 0.1667, 0.6667, 0.2614], ["H", 0.3333, 0.0, 0.2614], ["H", 0.1667, 0.1667, 0.2614], ["H", 0.3333, 0.5, 0.2614], ["H", 0.5, 0.8333, 0.2614], ["H", 0.5, 0.3333, 0.2614], ["H", 0.6667, 0.6667, 0.2614], ["H", 0.8333, 0.0, 0.2614], ["H", 0.6667, 0.1667, 0.2614], ["H", 0.8333, 0.5, 0.2614], ["H", 0.0, 0.8333, 0.2614], ["H", 0.0, 0.3333, 0.2614], ["O", 0.181, 0.3158, 0.6458], ["Y", 0.2249, 0.148, 0.7925], ["O", 0.7254, 0.8927, 0.7702], ["Be", 0.1375, 0.1495, 0.6566], ["O", 0.8101, 0.8341, 0.7007], ["N", 0.6042, 0.5436, 0.875], ["Y", 0.449, 0.6113, 0.689], ["Be", 0.8232, 0.8029, 0.9499], ["O", 0.5269, 0.6144, 0.7367], ["Y", 0.7449, 0.4965, 0.6816], ["Y", 0.827, 0.037, 0.6835], ["N", 0.9806, 0.9683, 0.9585], ["Be", 0.4925, 0.1544, 0.8786], ["Be", 0.4991, 0.4458, 0.8031], ["N", 0.1599, 0.3282, 0.9622], ["O", 0.0289, 0.9395, 0.8097], ["O", 0.108, 0.8388, 0.8967], ["Be", 0.0028, 0.3354, 0.9548], ["Y", 0.0896, 0.3718, 0.8374], ["Y", 0.6919, 0.0357, 0.8555], ["N", 0.3126, 0.1722, 0.648], ["O", 0.8906, 0.1214, 0.8298], ["Y", 0.7418, 0.4248, 0.8615], ["Be", 0.3315, 0.7954, 0.8353], ["O", 0.3588, 0.3521, 0.9206], ["Be", 0.518, 0.9211, 0.7165], ["O", 0.3436, 0.6698, 0.9614], ["N", 0.5012, 0.3136, 0.7901], ["O", 0.6427, 0.8482, 0.6469], ["Y", 0.6248, 0.4907, 0.9277], ["O", 0.3771, 0.3765, 0.6946], ["Y", 0.1617, 0.6556, 0.6757], ["O", 0.8377, 0.4733, 0.9082], ["Be", 0.9211, 0.5932, 0.7346], ["O", 0.5793, 0.172, 0.8497], ["O", 0.1935, 0.2228, 0.8361], ["O", 0.0593, 0.3587, 0.7894], ["O", 0.9626, 0.6441, 0.6996], ["O", 0.8502, 0.1862, 0.9653], ["O", 0.8281, 0.3363, 0.6931], ["O", 0.2496, 0.6338, 0.8431], ["O", 0.9881, 0.4819, 0.6455], ["O", 0.8282, 0.6623, 0.9635], ["O", 0.2449, 0.8761, 0.8408], ["Y", 0.5219, 0.8478, 0.9344], ["Y", 0.1895, 0.0272, 0.9293], ["Be", 0.9096, 0.3427, 0.7242], ["O", 0.2648, 0.4569, 0.8746], ["Y", 0.0163, 0.6653, 0.9302], ["O", 0.9776, 0.7366, 0.7571], ["Y", 0.2238, 0.826, 0.7461], ["O", 0.0044, 0.4854, 0.9639], ["Be", 0.2249, 0.9172, 0.8728], ["O", 0.0721, 0.1064, 0.6895], ["O", 0.5742, 0.2764, 0.9005], ["O", 0.5232, 0.0189, 0.9613], ["O", 0.2756, 0.9787, 0.7811], ["O", 0.0763, 0.1018, 0.8958], ["O", 0.5556, 0.2563, 0.7056], ["O", 0.1618, 0.829, 0.6449], ["Be", 0.4899, 0.8449, 0.6558], ["Y", 0.0612, 0.7546, 0.8065], ["O", 0.4776, 0.4817, 0.9651], ["O", 0.8402, 0.1828, 0.6453], ["Y", 0.4938, 0.6631, 0.8526], ["O", 0.8602, 0.5493, 0.8189], ["O", 0.1197, 0.5719, 0.9002], ["O", 0.2245, 0.528, 0.7019], ["O", 0.6957, 0.3335, 0.6452], ["Be", 0.3272, 0.3272, 0.9545], ["O", 0.9972, 0.0065, 0.6423], ["Y", 0.3473, 0.308, 0.8753], ["O", 0.6616, 0.3491, 0.9639], ["Y", 0.4012, 0.0669, 0.6766], ["O", 0.4413, 0.817, 0.6902], ["O", 0.7023, 0.1898, 0.7865], ["O", 0.3277, 0.1825, 0.9646], ["Y", 0.0125, 0.8621, 0.6782], ["N", 0.5022, 0.8736, 0.8242], ["O", 0.7407, 0.8478, 0.8643], ["Be", 0.7216, 0.7174, 0.8848], ["O", 0.4944, 0.4909, 0.6467], ["O", 0.9676, 0.3127, 0.9197], ["O", 0.1954, 0.6594, 0.7796], ["O", 0.6883, 0.0377, 0.9065], ["O", 0.2492, 0.2537, 0.7513], ["Y", 0.7748, 0.7518, 0.7448], ["O", 0.3492, 0.6831, 0.6441], ["Be", 0.0794, 0.4957, 0.772], ["Y", 0.4811, 0.3752, 0.738], ["Y", 0.8608, 0.1327, 0.7783], ["O", 0.4045, 0.7169, 0.8956], ["O", 0.4544, 0.8898, 0.7475], ["Y", 0.7636, 0.4141, 0.7802], ["O", 0.6843, 0.8308, 0.9627], ["Y", 0.4861, 0.0701, 0.8044], ["O", 0.7306, 0.5196, 0.7357], ["O", 0.9219, 0.2021, 0.7278], ["Y", 0.9863, 0.0058, 0.8509], ["O", 0.4823, 0.5714, 0.8075], ["N", 0.9504, 0.4653, 0.7482], ["Y", 0.1545, 0.3024, 0.7153], ["O", 0.2204, 0.9021, 0.7013], ["O", 0.8378, 0.67, 0.6466], ["O", 0.7753, 0.7479, 0.9168], ["O", 0.1693, 0.8401, 0.9615], ["O", 0.9085, 0.3556, 0.8643], ["O", 0.4917, 0.9854, 0.6432], ["Be", 0.9659, 0.4244, 0.8959], ["Y", 0.2507, 0.492, 0.9256], ["Be", 0.8462, 0.3276, 0.6571], ["O", 0.642, 0.0612, 0.7037], ["Be", 0.3636, 0.341, 0.6599], ["O", 0.3292, 0.077, 0.8827], ["Y", 0.4881, 0.7499, 0.7784], ["Be", 0.6735, 0.2147, 0.7039], ["Y", 0.715, 0.2368, 0.9315], ["Y", 0.91, 0.0782, 0.9261], ["Be", 0.2481, 0.6156, 0.8776]]}, "definitions": "The barrier for holes is the channel's valence edge less the insulator's, and that for electrons is the insulator's conduction edge less the channel's. By our own rule, the glass's valence edge passes over one filled level for every 20 anions, which in oxides usually puts it 0.2 to 0.7 eV under the highest, and with nitrogen can put it further. Its conduction edge passes over up to as many empty levels that are spread over fewer than ten atoms.", "run_times": ["r²SCAN and HSE06 on the channel's crystal (8 atoms): 8 s on 16 vCPUs (Intel Xeon).", "melt, quench and vibrations of the glass with PET-MAD, 6 runs (112 atoms): 2,120 to 2,527 s each on 4 vCPUs (AMD EPYC).", "r²SCAN relaxation of the glass in the DFT code, 6 runs (112 atoms): 269 to 665 s each on 16 vCPUs (Intel Xeon).", "levels of the glass in the DFT code, once with HSE06 and twice with dielectric-dependent PBE0, 6 runs (112 atoms): 243 to 644 s each on 16 vCPUs (Intel Xeon).", "melt and quench of the insulator on the channel with PET-MAD, 10 runs (287 atoms): 723 to 2,411 s each on 16 vCPUs (AMD EPYC, Intel Xeon).", "r²SCAN relaxation of the stack in the DFT code, 10 runs (383 atoms): 186 to 291 s each on 16 vCPUs (Intel Xeon)."]}